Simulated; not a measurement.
{"formula": "Mg3Rh5", "space_group": "Cmmm", "property": "Bader charges", "method": {"name": "r²SCAN, with Bader's analysis of the density", "program": "our DFT code", "known_error": "In our tests on over 100 crystals, our DFT code's and VASP's mean charges of an element differed by 0.01 e in the median, and by about 0.3 e at most, in perchlorates, where our DFT code's match a calculation with all the electrons."}, "notes": ["Sites are numbered by element in the order of the structure's list, and are given only where an element's atoms differ by 0.05 e or more.", "A Bader charge is not an oxidation state: in a salt it's usually smaller, and in an alloy it also counts how the atoms share the space.", "Our own script averages the atoms' charges, and gives any maximum of the density on a bond between two like atoms of a non-metal or metalloid to those atoms.", "Electrons between the atoms, as in an electride, count as an atom's unless the density has a maximum there."], "caution": "The crystal's structure or ground state is in some doubt; see the notes after the results.", "values": {"mean_charges_e": {"Mg": 1.59, "Rh": -0.96}, "charges_of_unlike_sites_e": {"Rh1": -0.28, "Rh2": -1.12, "Rh3": -1.14}, "mean_basin_volumes_Å3": {"Mg": 5.0, "Rh": 20.2}}, "structure": {"cell": {"a": 6.115, "b": 8.691, "c": 4.364}, "sites": [["Mg", "2a", 0, 0, 0], ["Mg", "4j", 0, 0.2511, 0.5], ["Rh", "2b", 0.5, 0, 0], ["Rh", "4e", 0.25, 0.25, 0], ["Rh", "4h", 0.254, 0, 0.5]], "relaxed_in": "r²SCAN", "starting_structure": "a calculated one from the Alexandria database"}, "ground_state": {"method": "r²SCAN", "program": "our DFT code", "energy_above_hull_meV_per_atom": 75, "magnetic_order": "antiferromagnetic", "kind_of_order_is_decided_in_this_method": false}, "notes_on_the_results": {"notes": ["The remaining notes are on the crystal's structure and ground state.", "The magnetic order is undecided, since the lowest states are too close to rank with confidence. DFT often gives a metal weak moments that the real one lacks, so this one's may not be real.", "In its magnetic order, a distortion strains the crystal by up to 0.2%, which is averaged out in the structure that is given.", "The ground state leaves out spin–orbit coupling, which is strong on Rh, and can change or remove the moments, and with them the order and any gap."]}, "run_times": {"this_property": ["Our DFT code, r²SCAN single point with Bader charges (16 atoms, 360 k-points, spin-polarised): 89 s on 16 vCPUs (AMD EPYC)."]}}